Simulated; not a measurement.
{"formula": "LaCrSi", "space_group": "Pnma", "property": "magnetic ordering temperature, exchange couplings and magnons", "method": {"name": "r²SCAN linear response, with a classical Monte Carlo", "program": "The DFT code and UppASD 6.0.2"}, "notes": ["The spins are turned slightly, with all the electrons free to relax, and the energy is mapped on E = −Σ J e·e over pairs of unit vectors, so a positive J favours parallel spins.", "The magnons are from linear spin-wave theory without anisotropy.", "The Curie–Weiss temperature is much rougher than an ordering temperature, and can have the wrong sign where couplings compete.", "A coupling's neighbours are the number of such pairs that an atom of its first site has, on average.", "With the same couplings, quantum spins S would have mean-field and Curie–Weiss temperatures (S + 1)/S times as large as these classical ones.", "The remaining notes are on the crystal's structure and ground state.", "r²SCAN puts the magnetic metals Cr, Fe and Co too low in energy beside many of their compounds, so one that has been made can seem unstable, most of all where that element is among its competing phases.", "r²SCAN can choose the wrong magnetic order, or give one to a crystal that really has none."], "caution": "Some of these results are doubtful; see the notes after them.", "values": {"neel_temperature_K": 825, "mean_field_temperature_K": 1120, "curie_weiss_temperature_K": -204, "model_keeps_the_order": true, "magnon_bandwidth_meV": 164, "fastest_magnon_speed_km_per_s": 50, "slowest_magnon_speed_km_per_s": 38, "mean_spins_with_what_they_induce_μB": {"Cr": 4.17}, "chief_couplings": [{"pair": "Cr–Cr", "distance_Å": 3.41, "neighbours": 2, "spins": "opposed", "J_meV": -64.5}, {"pair": "Cr–Cr", "distance_Å": 4.49, "neighbours": 2, "spins": "parallel", "J_meV": 24.5}, {"pair": "Cr–Cr", "distance_Å": 4.68, "neighbours": 2, "spins": "opposed", "J_meV": 17.5}, {"pair": "Cr–Cr", "distance_Å": 4.74, "neighbours": 4, "spins": "parallel", "J_meV": 16.3}, {"pair": "Cr–Cr", "distance_Å": 6.27, "neighbours": 2, "spins": "opposed", "J_meV": -15.0}, {"pair": "Cr–Cr", "distance_Å": 6.49, "neighbours": 4, "spins": "opposed", "J_meV": -8.8}]}, "structure": {"cell": {"a": 7.505, "b": 4.491, "c": 7.83}, "sites": [["La", "4c", 0.002, 0.25, 0.1937], ["Cr", "4c", 0.1538, 0.25, 0.5711], ["Si", "4c", 0.2991, 0.25, 0.8977]], "relaxed_in": "r²SCAN", "starting_structure": "a guess, made by putting other elements into a known structure and scaling its cell"}, "ground_state": {"method": "r²SCAN", "program": "dft", "energy_above_hull_meV_per_atom": 44, "magnetic_order": "antiferromagnetic"}, "notes_on_the_results": {"notes": ["In this calculation it is an insulator, with a gap of 0.29 eV. That is judged on a k-mesh, between whose points so narrow a gap may close.", "All of one atom's couplings add up to: Cr +289 meV. In such a sum each counts as positive where it favours this order. The model fades them out between 7 and 14 Å, and each sum is of the faded ones, though the chief couplings are given whole. In the model, parallel spins lie 171 meV per spin above this order, with the structure held.", "In the model this order is stable against every small turn, so no spiral, canting or other order lies lower.", "The response is on a k-mesh of 108 points, with a smearing of 0.05 eV.", "For Cr, Mn, Fe and Ni, r²SCAN's couplings are usually too strong (judging by Alaei et al., arXiv:2504.15764). Classical spins order too low, which partly hides that in the temperature.", "The remaining notes are on the crystal's structure and ground state.", "Another structure of this formula, one built by analogy with a form of LaMnSi, in space group P4/nmm, lies 29 meV per atom below the crystal.", "Calculated moments can open a gap as narrow as this crystal's in one that is really a metal, as r²SCAN's do in TaSe₂, though a real gap may also be wider."]}, "run_times": {"this_property": ["r²SCAN single point (12 atoms, 54 k-points, spin-polarised, light settings): 19 s on 4 vCPUs (Intel Xeon).", "r²SCAN single point with exchange couplings (12 atoms, 108 k-points, spin-polarised): 9.9 min on 16 vCPUs (Intel Xeon).", "UppASD, classical Heisenberg Monte Carlo temperature scan with the model's ground state and spin waves (4 spins and 328 couplings per cell, supercells of some thousands of spins): 2.4 min on 2 vCPUs (AMD EPYC).", "Together these used 2.7 vCPU-hours."]}}